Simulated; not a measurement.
{"series": "In adatoms at steps of Al", "what_changes": "the step", "about": "These values are gathered from the members' own records, and the series may have further members that aren't given here. A pair of members is compared in the methods that have both. The methods disagree on it if two put it in opposite orders, each by more than any stated margin, and it's otherwise too close to tell if one is within that margin. Signs are counted likewise. A percentage is null where the mean size is within the margin. Agreement between methods doesn't show that they're right.", "quantities": [{"quantity": "barrier for hopping along the step's foot, in eV", "methods_and_checks": ["Plane-wave PAW in the DFT code. Sites and paths were searched on a learned potential that was corrected to each member's first method, and were converged in every semilocal one, while any hybrid's values are single points. The steps lie only four to six rows apart, and wider terraces weren't tried. That, the slab's thinness and its k-mesh can each move a small value by a large part of itself. A barrier for hopping is the highest saddle on the lowest route that was found from the adatom's lowest site to a copy of it, less that site's energy. Against 5 measured barriers along steps, r²SCAN+rVV10's median error is 35% (0.27 eV), and against 10 measured Ehrlich–Schwoebel barriers it is 0.15 eV (120% of their mean size), with 0.68 eV the worst. PBEsol's are 39% and 136%, and RPBE's 30% and 98%. Always guessing the median measured value would err by 18% and 0.05 eV (44%), so both miss our marks. It was noticed afterwards that one measured descent probably counts from a trap at the step's brink. Counted so, r²SCAN+rVV10's median error falls to 0.10 eV (85%), which still misses. Real steps have kinks, at which descent can be easier."], "members": [{"member": "a B step (with a triangular microfacet) of Al(111)", "r²SCAN+rVV10": 0.296, "PBEsol": 0.285, "RPBE": 0.21}, {"member": "a close-packed step of Al(100)", "r²SCAN+rVV10": 0.159, "PBEsol": 0.146, "RPBE": 0.113}, {"member": "an A step (with a square microfacet) of Al(111)", "r²SCAN+rVV10": 0.224, "PBEsol": 0.201, "RPBE": 0.166}], "agreement": {"margin": 0.02, "all methods": {"on_each_member's_sign": {"agree": 3, "disagree": 0}, "on_each_pair's_order": {"agree": 3, "disagree": 0}}, "PBEsol against r²SCAN+rVV10": {"on_each_member's_sign": {"agree": 3, "disagree": 0}, "on_each_pair's_order": {"agree": 3, "disagree": 0}, "mean_difference": -0.0157, "mean_absolute_difference_as_percent_of_the_mean_size": 6.9, "mean_absolute_difference_in_changes_between_members_as_percent_of_their_mean_size": 8.8}, "RPBE against r²SCAN+rVV10": {"on_each_member's_sign": {"agree": 3, "disagree": 0}, "on_each_pair's_order": {"agree": 3, "disagree": 0}, "mean_difference": -0.0633, "mean_absolute_difference_as_percent_of_the_mean_size": 28.0, "mean_absolute_difference_in_changes_between_members_as_percent_of_their_mean_size": 29.2}}}, {"quantity": "Ehrlich–Schwoebel barrier, by a hop, in eV", "methods_and_checks": ["Plane-wave PAW in the DFT code. Sites and paths were searched on a learned potential that was corrected to each member's first method, and were converged in every semilocal one, while any hybrid's values are single points. The steps lie only four to six rows apart, and wider terraces weren't tried. That, the slab's thinness and its k-mesh can each move a small value by a large part of itself. An Ehrlich–Schwoebel barrier is the descent's saddle less that of the terrace's hop. Against 5 measured barriers along steps, r²SCAN+rVV10's median error is 35% (0.27 eV), and against 10 measured Ehrlich–Schwoebel barriers it is 0.15 eV (120% of their mean size), with 0.68 eV the worst. PBEsol's are 39% and 136%, and RPBE's 30% and 98%. Always guessing the median measured value would err by 18% and 0.05 eV (44%), so both miss our marks. It was noticed afterwards that one measured descent probably counts from a trap at the step's brink. Counted so, r²SCAN+rVV10's median error falls to 0.10 eV (85%), which still misses. Real steps have kinks, at which descent can be easier."], "members": [{"member": "a B step (with a triangular microfacet) of Al(111)", "r²SCAN+rVV10": 0.144, "PBEsol": 0.144, "RPBE": 0.037}, {"member": "a close-packed step of Al(100)", "r²SCAN+rVV10": 0.225, "PBEsol": 0.223, "RPBE": 0.149}, {"member": "an A step (with a square microfacet) of Al(111)", "r²SCAN+rVV10": 0.177, "PBEsol": 0.207, "RPBE": 0.082}], "agreement": {"margin": 0.02, "all methods": {"on_each_member's_sign": {"agree": 3, "disagree": 0}, "on_each_pair's_order": {"agree": 2, "disagree": 0, "too_close_to_tell": 1}}, "PBEsol against r²SCAN+rVV10": {"on_each_member's_sign": {"agree": 3, "disagree": 0}, "on_each_pair's_order": {"agree": 2, "disagree": 0, "too_close_to_tell": 1}, "mean_difference": 0.00933, "mean_absolute_difference_as_percent_of_the_mean_size": 5.9, "mean_absolute_difference_in_changes_between_members_as_percent_of_their_mean_size": 39.5}, "RPBE against r²SCAN+rVV10": {"on_each_member's_sign": {"agree": 3, "disagree": 0}, "on_each_pair's_order": {"agree": 3, "disagree": 0}, "mean_difference": -0.0927, "mean_absolute_difference_as_percent_of_the_mean_size": 50.9, "mean_absolute_difference_in_changes_between_members_as_percent_of_their_mean_size": 38.3}}}, {"quantity": "Ehrlich–Schwoebel barrier, by exchange, in eV", "methods_and_checks": ["Plane-wave PAW in the DFT code. Sites and paths were searched on a learned potential that was corrected to each member's first method, and were converged in every semilocal one, while any hybrid's values are single points. The steps lie only four to six rows apart, and wider terraces weren't tried. That, the slab's thinness and its k-mesh can each move a small value by a large part of itself. An Ehrlich–Schwoebel barrier is the descent's saddle less that of the terrace's hop. Against 5 measured barriers along steps, r²SCAN+rVV10's median error is 35% (0.27 eV), and against 10 measured Ehrlich–Schwoebel barriers it is 0.15 eV (120% of their mean size), with 0.68 eV the worst. PBEsol's are 39% and 136%, and RPBE's 30% and 98%. Always guessing the median measured value would err by 18% and 0.05 eV (44%), so both miss our marks. It was noticed afterwards that one measured descent probably counts from a trap at the step's brink. Counted so, r²SCAN+rVV10's median error falls to 0.10 eV (85%), which still misses. Real steps have kinks, at which descent can be easier."], "members": [{"member": "a B step (with a triangular microfacet) of Al(111)", "r²SCAN+rVV10": 0.191, "PBEsol": 0.122, "RPBE": 0.184}, {"member": "a close-packed step of Al(100)", "r²SCAN+rVV10": 0.433, "PBEsol": 0.351, "RPBE": 0.502}, {"member": "an A step (with a square microfacet) of Al(111)", "r²SCAN+rVV10": 0.171, "PBEsol": 0.143, "RPBE": 0.207}], "agreement": {"margin": 0.02, "all methods": {"on_each_member's_sign": {"agree": 3, "disagree": 0}, "on_each_pair's_order": {"agree": 2, "disagree": 0, "too_close_to_tell": 1}}, "PBEsol against r²SCAN+rVV10": {"on_each_member's_sign": {"agree": 3, "disagree": 0}, "on_each_pair's_order": {"agree": 2, "disagree": 0, "too_close_to_tell": 1}, "mean_difference": -0.0597, "mean_absolute_difference_as_percent_of_the_mean_size": 22.5, "mean_absolute_difference_in_changes_between_members_as_percent_of_their_mean_size": 20.6}, "RPBE against r²SCAN+rVV10": {"on_each_member's_sign": {"agree": 3, "disagree": 0}, "on_each_pair's_order": {"agree": 2, "disagree": 0, "too_close_to_tell": 1}, "mean_difference": 0.0327, "mean_absolute_difference_as_percent_of_the_mean_size": 14.1, "mean_absolute_difference_in_changes_between_members_as_percent_of_their_mean_size": 29.0}}}, {"quantity": "energy at the step's foot, from the terrace, in eV", "methods_and_checks": ["Plane-wave PAW in the DFT code. Sites and paths were searched on a learned potential that was corrected to each member's first method, and were converged in every semilocal one, while any hybrid's values are single points. The steps lie only four to six rows apart, and wider terraces weren't tried. That, the slab's thinness and its k-mesh can each move a small value by a large part of itself. It is negative where the step's foot binds the adatom more strongly than the terrace does. It wasn't checked against measurements."], "members": [{"member": "a B step (with a triangular microfacet) of Al(111)", "r²SCAN+rVV10": -0.493, "PBEsol": -0.505, "RPBE": -0.354}, {"member": "a close-packed step of Al(100)", "r²SCAN+rVV10": -0.215, "PBEsol": -0.232, "RPBE": -0.126}, {"member": "an A step (with a square microfacet) of Al(111)", "r²SCAN+rVV10": -0.59, "PBEsol": -0.558, "RPBE": -0.416}], "agreement": {"margin": 0.02, "all methods": {"on_each_member's_sign": {"agree": 3, "disagree": 0}, "on_each_pair's_order": {"agree": 3, "disagree": 0}}, "PBEsol against r²SCAN+rVV10": {"on_each_member's_sign": {"agree": 3, "disagree": 0}, "on_each_pair's_order": {"agree": 3, "disagree": 0}, "mean_difference": 0.001, "mean_absolute_difference_as_percent_of_the_mean_size": 4.7, "mean_absolute_difference_in_changes_between_members_as_percent_of_their_mean_size": 13.1}, "RPBE against r²SCAN+rVV10": {"on_each_member's_sign": {"agree": 3, "disagree": 0}, "on_each_pair's_order": {"agree": 3, "disagree": 0}, "mean_difference": 0.134, "mean_absolute_difference_as_percent_of_the_mean_size": 31.0, "mean_absolute_difference_in_changes_between_members_as_percent_of_their_mean_size": 22.7}}}, {"quantity": "adsorption energy at the step's foot, in eV", "methods_and_checks": ["Plane-wave PAW in the DFT code. Sites and paths were searched on a learned potential that was corrected to each member's first method, and were converged in every semilocal one, while any hybrid's values are single points. The steps lie only four to six rows apart, and wider terraces weren't tried. That, the slab's thinness and its k-mesh can each move a small value by a large part of itself. An adsorption energy is from the clean slab and the free atom, and is negative where the atom binds. Against 26 measured adsorption energies of metal atoms, nearly all on metals, r²SCAN+rVV10's median error is 26% (0.53 eV; always guessing the measured median gives 15%), and it binds too strongly in 21. That misses our mark of 10%."], "members": [{"member": "a B step (with a triangular microfacet) of Al(111)", "r²SCAN+rVV10": -2.838, "PBEsol": -2.915, "RPBE": -2.192}, {"member": "a close-packed step of Al(100)", "r²SCAN+rVV10": -2.889, "PBEsol": -2.948, "RPBE": -2.253}, {"member": "an A step (with a square microfacet) of Al(111)", "r²SCAN+rVV10": -2.975, "PBEsol": -3.029, "RPBE": -2.307}], "agreement": {"margin": 0.02, "all methods": {"on_each_member's_sign": {"agree": 3, "disagree": 0}, "on_each_pair's_order": {"agree": 3, "disagree": 0}}, "PBEsol against r²SCAN+rVV10": {"on_each_member's_sign": {"agree": 3, "disagree": 0}, "on_each_pair's_order": {"agree": 3, "disagree": 0}, "mean_difference": -0.0633, "mean_absolute_difference_as_percent_of_the_mean_size": 2.2, "mean_absolute_difference_in_changes_between_members_as_percent_of_their_mean_size": 16.8}, "RPBE against r²SCAN+rVV10": {"on_each_member's_sign": {"agree": 3, "disagree": 0}, "on_each_pair's_order": {"agree": 3, "disagree": 0}, "mean_difference": 0.65, "mean_absolute_difference_as_percent_of_the_mean_size": 22.4, "mean_absolute_difference_in_changes_between_members_as_percent_of_their_mean_size": 23.4}}}]}